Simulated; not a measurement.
{"formula": "Li4HoEr3S8", "space_group": "R-3m", "property": "orbital make-up of the electronic states", "method": {"name": "r²SCAN, with Löwdin's projections of the states", "program": "our DFT code", "known_error": "In our tests on 61 crystals, our DFT code and VASP agreed within 0.05 eV on a centre and 1 point on a share nine times in ten, but another choice of orbitals often changes a share by 10 to 60% of itself, and typically moves a centre by 0.1 eV, or by 0.3 for an early metal's d and 0.7 for a metal's p."}, "notes": ["Our DFT code projects the states on free atoms' orbitals, made orthogonal by Löwdin's method, and our own script averages over energy, so counts and shares are approximate.", "A shell's centre is the mean energy of the middle 80% of its filled states, over all its element's atoms, and its marks are the means around their 10% and 90% points. Its count includes its share of the bonds, so a formally empty shell has one too.", "Energies are from the valence-band top, and states are counted down to −17 eV. A shell may have gaps between its marks, so its centre is a mean and needn't be a level. Weight in a distant band can pull a mark far out, and the centre too.", "The shares of the highest filled and the lowest empty state are means over any states that are degenerate with them. Those within 0.3 eV can differ, since a flatter band nearby can outweigh that state.", "The rest of the states lies in shells that aren't named, such as most elements' outer s, or in no orbital, as between the atoms. Most metals' empty p shells aren't projected on, so their neighbours' counts and shares take in part of that weight.", "The d shells of Ho and Er are wide enough to take in part of the neighbours' states, so their weight in the filled states can be too high.", "The remaining notes are on the crystal's structure and ground state.", "Ho and Er are calculated as trivalent, with their 4f electrons held in the core, so those moments and levels are left out. Their PAW files are pslibrary's, regenerated with an added f projector that was set by agreement with VASP.", "The gap in r²SCAN is usually too narrow, but the 4f levels that are left out, above all Pr's and Tb's, can really lie inside a wide gap, and make the real one narrower still."], "structure": {"cell": {"a": 7.738, "c": 18.474}, "sites": [["Li", "3a", 0, 0, 0], ["Li", "9e", 0.5, 0, 0], ["Ho", "3b", 0, 0, 0.5], ["Er", "9d", 0.5, 0, 0.5], ["S", "6c", 0, 0, 0.2492], ["S", "18h", 0.1662, 0.8338, 0.084]], "relaxed_in": "r²SCAN", "starting_structure": "a calculated one from the Alexandria database"}, "values": {"filled_shells": {"Ho 5d": {"electrons_per_atom": 1.9, "centre_eV": null, "lower_mark_eV": null, "upper_mark_eV": -1.2}, "Er 5d": {"electrons_per_atom": 1.8, "centre_eV": null, "lower_mark_eV": null, "upper_mark_eV": -1.2}, "S 3p": {"electrons_per_atom": 4.9, "centre_eV": -1.83, "lower_mark_eV": -3.2, "upper_mark_eV": -0.7}}, "shares_within_0.3_eV_of_the_valence_band_top_percent": {"S 3p": 97, "Er 5d": 1, "the rest": 2}, "shares_within_0.3_eV_of_the_conduction_band_bottom_percent": {"Er 5d": 59, "Ho 5d": 21, "S 3p": 10, "the rest": 10}, "shares_of_the_highest_filled_state_percent": {"S 3p": 98, "the rest": 2}, "shares_of_the_lowest_empty_state_percent": {"Er 5d": 63, "Ho 5d": 19, "S 3p": 8, "the rest": 10}}, "ground_state": {"method": "r²SCAN", "program": "our DFT code", "energy_above_hull_meV_per_atom": 0, "magnetic_order_without_4f_moments": "none"}, "notes_on_the_results": {"notes": ["Part of Ho 5d lies far down, among the s bands, which pull its lower mark down to −11.5 eV, and can pull its centre too, which comes out at −3.34 eV, so neither is given as a value.", "Part of Er 5d lies far down, among the s bands, which pull its lower mark down to −11.5 eV, and can pull its centre too, which comes out at −3.37 eV, so neither is given as a value."]}, "run_times": {"this_property": ["Our DFT code, r²SCAN single point with density of states (16 atoms, 4×4×4 k-mesh, 9×9×9 k-mesh for the density of states): 9 s on 16 vCPUs (AMD EPYC)."]}}